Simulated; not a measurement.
{"formula": "Tl(H2)(SH)", "space_group": "Pmc2_1", "property": "lattice thermal conductivity", "of": {"temperature_K": 600}, "method": {"name": "the phonons' Boltzmann equation by relaxation times, with three-phonon and isotope scattering, and wave-like tunnelling between branches, on forces from r²SCAN+rVV10", "program": "The DFT code and phono3py 4.13, with our own scripts for the force constants", "known_error": "In our tests near 300 K, some in PBEsol, crystals that were too anharmonic for this method or had imaginary modes came out at 0.3 to 4 times the measured value."}, "notes": ["The crystal is taken as perfectly ordered, and any mixing of its elements on one kind of site, as in a solid solution, would usually lower the conductivity, and greatly if their masses differ widely.", "Hydrogen's zero-point motion is large, and its effect on the force constants is left out.", "Wavevectors q are in the reciprocal axes of the conventional cell.", "The vibrations are calculated without spin–orbit coupling, which can shift them with such heavy atoms.", "The remaining notes are on the crystal's structure and ground state.", "The gap in r²SCAN+rVV10 is typically 20 to 30% too narrow, by our tests.", "With spin–orbit coupling a gap in r²SCAN+rVV10 is usually too narrow, so it needn't be nearer the real one than the gap without."], "caution": "Some of these results are doubtful; see the notes after them.", "values": {"conductivity_W_per_m_K": null}, "structure": {"cell": {"a": 4.031, "b": 6.631, "c": 7.175}, "sites": [["Tl", "2a", 0, 0.2176, 0], ["H", "2b", 0.5, 0.196, 0.4065], ["H", "2b", 0.5, 0.366, 0.6888], ["H", "2b", 0.5, 0.4763, 0.6669], ["S", "2b", 0.5, 0.0488, 0.2777]], "relaxed_in": "r²SCAN+rVV10", "starting_structure": "a calculated one from the Alexandria database"}, "ground_state": {"method": "r²SCAN+rVV10", "program": "dft", "energy_above_hull_meV_per_atom": 39, "magnetic_order": "none"}, "notes_on_the_results": {"notes": ["The conductivity isn't settled, since the fitted force constants give imaginary phonons, among them one of 5i cm⁻¹ at q = (0, 0, 1/4) (in the Brillouin zone of Pmc2_1), moving the atoms mostly along b, with 84% of its kinetic energy on Tl and 14% on S, which may be the fit's error or a real instability.", "With the imaginary modes simply left out, phono3py gives 3.8 W/(m K) at 600 K, as a mean over directions, with principal values from 0.28 to 9.1. That is by relaxation times and tunnelling, and without four-phonon scattering. It may be far off, and counts as no value. In our test in DFT, five real crystals with modes of up to 110i cm⁻¹ came out at 0.3 to 1.9 times their measured conductivities.", "Its harmonic spectrum, by frozen waves, leaves it unsettled whether any mode is imaginary. The lowest came out at 2i cm⁻¹ at q = (1/3, 1/3, 0)."]}, "run_times": {"this_property": ["Drawing of randomly displaced supercells: 1 s on 4 vCPUs (Intel Xeon).", "r²SCAN+rVV10 single point, 146 runs: from 3 s (30 atoms, 12 k-points) to 19 s (50 atoms, 9 k-points) on 16 vCPUs, summing to 17 min.", "r²SCAN DFPT permittivity and Born charges with their ground state (10 atoms, 90 k-points, further k-points of its own for the field's response): 13 s on 16 vCPUs (Intel Xeon).", "phono3py, harmonic phonons, after a fit of force constants to given forces (10 atoms, 945 q-points): 76 s on 16 vCPUs (AMD EPYC).", "phono3py, phonon Boltzmann transport by relaxation times with three-phonon scattering, after a fit of force constants to given forces (10 atoms, 945 q-points): 3.3 min on 16 vCPUs (AMD EPYC).", "Together these used 5.9 vCPU-hours."]}}